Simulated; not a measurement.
{"formula": "CaGe2O5", "space_group": "C2/c", "property": "point defect", "of": {"defect": "Mn on Ge's site", "site": ["Ge", "4e", 0, 0.685, 0.25]}, "method": {"name": "r²SCAN supercell at one k-point, searched from several starting structures in PBEsol, relaxed in VASP, given its energies by single points in our DFT code, corrected for its size, and set against HSE06's band edges", "program": "VASP 6.6.1 for the supercells' structures, with our DFT code for their energies, our DFT code for the band edges and the permittivity, our DFT code for the search for higher spins, and pydefect 0.10.1 for the correction", "known_error": "Twenty-nine levels of Ti to Cu, nearly all in tetrahedral semiconductors, were 0.2 eV from measured ones on average, but both in gaps of over 3.5 eV were 0.8 too high; formation energies were 0.5 eV off for Schottky and Frenkel pairs, nearly all in halides, and a like calculation of neutral oxygen vacancies was 0.8 eV off. All those tests but the oxygen vacancies' had VASP's energies for the supercells, and not our DFT code's. For those energies the cells weren't relaxed again in our DFT code, which would usually change the energies only slightly. A capture's relaxation and emission peak are more sensitive to that."}, "notes": ["Where Mn has a partly filled d or f shell, its levels are less sure, since r²SCAN misplaces such a shell.", "The remaining notes are on the crystal's structure and ground state.", "A measured crystal that otherwise matches it is reported with a distortion to a lower symmetry, which the calculated one lacks.", "The gap in r²SCAN is typically 20 to 30% too narrow, by our tests."], "caution": "Some of these results are doubtful; see the notes after them.", "values": {"host_band_gap_eV": 4.63, "stable_charges": null, "transition_levels": [{"charges": "+3/+2", "above_valence_band_eV": null, "below_conduction_band_eV": null}, {"charges": "+2/+1", "above_valence_band_eV": null, "below_conduction_band_eV": null}, {"charges": "+1/0", "above_valence_band_eV": 2.33, "below_conduction_band_eV": 2.3}, {"charges": "0/-1", "above_valence_band_eV": 2.94, "below_conduction_band_eV": 1.69}, {"charges": "-1/-2", "above_valence_band_eV": 3.95, "below_conduction_band_eV": 0.67}], "formation_energy_with_fermi_level_at_valence_band_top_eV": {"+3": null, "+2": null, "+1": -0.78, "0": 1.55, "-1": 4.48, "-2": 8.44}, "formation_energy_with_fermi_level_in_mid_gap_eV": 1.53, "growth_for_these_energies": {"favours_the_defect": "most", "chemical_potentials_from_elements_at_0_K_eV": {"Mn": -3.05, "Ge": -2.48}, "in_equilibrium_with": ["solid GeO₂ from the Materials Project", "solid Ca₂Mn₃O₈ from the Materials Project"]}, "unpaired_electrons": {"+3": null, "+2": 1, "+1": 2, "0": 3, "-1": 4, "-2": 5}, "capture_of_a_carrier": {"charge_before": 0, "captures": "hole", "zero_phonon_line_eV": 2.33, "relaxation_energy_eV": 1.19, "mean_phonon_energy_meV": 68, "huang_rhys_factor": 17.5, "classical_barrier_to_nonradiative_capture_eV": 0.28, "emission_peak_if_radiative_eV": 1.14, "emission_width_at_300_K_eV": 0.72}}, "structure": {"cell": {"a": 6.558, "b": 8.786, "c": 6.887, "beta": 113.21}, "sites": [["Ca", "4e", 0, 0.3291, 0.25], ["Ge", "4a", 0, 0, 0], ["Ge", "4e", 0, 0.685, 0.25], ["O", "4e", 0, 0.0689, 0.25], ["O", "8f", 0.1055, 0.202, 0.6017], ["O", "8f", 0.1934, 0.44, 0.9267]], "relaxed_in": "r²SCAN", "starting_structure": "a calculated one from the Materials Project"}, "ground_state": {"method": "r²SCAN", "program": "our DFT code", "energy_above_hull_meV_per_atom": 0, "magnetic_order": "none"}, "notes_on_the_results": {"notes": ["Charges from +3 to −3 were calculated, in a supercell of 80 atoms whose images lie 9.8 Å apart. There, at one mean-value k-point, away from Γ, VASP relaxed 37 defect structures with PBEsol, and then, with r²SCAN, the best at each charge that the defect held. A relaxation stops, often at its first step in the second functional, once it is predicted to gain under 4 meV more in the first or 8 meV in the second, and that gain is counted. One that runs out of steps may have up to 50 meV left. The size correction (after Kumagai and Oba) uses a static permittivity of 10.7 to 12.2 by axis. Of two sites it is on the one that is lowest at a charge of +3, by 1.34 eV in PBEsol. Its other charges were started only there, and on another site its levels may differ.", "Aligned by the mean electrostatic potential, HSE06's valence-band top lies 0.84 eV below r²SCAN's, and its conduction-band bottom 0.33 eV above r²SCAN's, whose gap is 3.46 eV with the supercell's settings. Unless it is said below, a deep level stays put while those edges move, so its depth changes by that edge's shift.", "The formation energies and levels are from single points in our DFT code with r²SCAN, at the same k-point, on the structures that VASP relaxed: the perfect cell's and the defect's at charges of +3, +2, +1, 0, −1 and −2. The elements' energies are our DFT code's too, as the chemical potentials are. The structures, the spins, the orbitals that decide which states count and the relaxation that follows a capture are VASP's. So are r²SCAN's own gap and band edges above, and the energy by which the perfect crystal traps a carrier, which therefore compares only roughly with the energies here. Any other structure's energy is VASP's, plus the two codes' difference at the nearest of those charges.", "At a charge of +3, it has 4 O at 1.62 Å, where Ge had 4 O at 1.75 Å. At a charge of +2, with one unpaired electron and 89% of the atoms' spin on one Mn, it has 4 O at 1.64 to 1.67 Å, where Ge had 4 O at 1.75 Å. At a charge of +1, with two unpaired electrons and 89% of the atoms' spin on one Mn, it has 4 O at 1.70 Å, where Ge had 4 O at 1.75 Å. At a charge of 0, with three unpaired electrons and 92% of the atoms' spin on one Mn, it has 4 O at 1.77 Å, where Ge had 4 O at 1.75 Å. At a charge of −1, with four unpaired electrons and 92% of the atoms' spin on one Mn, it has 4 O at 1.84 to 1.86 Å, where Ge had 4 O at 1.75 Å.", "Where a closed shell's last filled and first empty orbitals lay close in energy and were at least partly localised, our DFT code relaxed it in r²SCAN both without spin and as a triplet. For the charge of +3, where they lay 0.32 eV apart, the triplet puts a hole into the valence band, and so isn't counted as a state of the defect; its total energy is 0.13 eV higher than the closed shell's. With the true, wider gap the defect might hold such a triplet, so the spin at +3 is unsure in r²SCAN. No state with opposed spins and no net moment was sought.", "At a charge of 0 the defect can capture a hole from the valence-band top, which frees 2.33 eV. The atoms then move, by 2.0 amu^½ Å in mass-weighted distance, and give 1.19 eV to phonons, so the emission peaks at 1.14 eV. Of that relaxation, 0.39 eV is the correction for the cell's size, mostly for the ions' polarisation beyond it. The motion and its forces are only those within the cell. By the forces that set off that motion, the phonons' mean energy is 68 meV, and so the Huang–Rhys factor is 18. That makes the band 0.67 eV wide at half its height in the cold, and 0.72 eV at 300 K. The two states' parabolas cross 0.28 eV up, which is the classical barrier to capture without light. Any error in HSE06's gap passes into these energies. Stiff modes rule the phonons' mean energy, so the Huang–Rhys factor is a lower bound. This isn't the light of a transition within Mn's own d or f shells, which wasn't calculated. The hole is taken from its band's edge, though by this method it first traps itself in this crystal, by 0.87 eV, which would lower the zero-phonon line by as much. In our tests in GaN, this method's emission peaks were 0.15 to 0.9 eV too low.", "This method gives each carrier all of its band edge's move from r²SCAN to HSE06, or none of it, though a carrier may really take a part. Carriers that several atoms near the defect share are given none, which may leave the calculated state too low at a charge of +3 and +2. So the energy at a charge of +3 or +2 turns on that, and isn't settled. That leaves the list of stable charges and the levels (+3/+2) and (+2/+1) unsettled.", "These numbers aren't settled, and are only for information. The charges that came out stable are +3, +2, +1, 0, −1 and −2. With the Fermi level at the valence-band top, the formation energy came out at −1.62 eV at a charge of +3 and −1.44 eV at +2. Counted from the valence-band top, the runs put the level (+3/+2) at 0.18 eV and the level (+2/+1) at 0.66 eV.", "O₂ is taken as no richer than at 1000 K and 1 bar, and all else is at 0 K. With the Fermi level less than 0.78 eV above the valence-band top, or less than 0.41 eV below the conduction-band bottom, its energy is below zero, so it would form until it had pushed the Fermi level back.", "By this method, the last hole at a charge of +3 and +2 is bound hardly more deeply, if at all, than one that traps itself in the perfect crystal, which gains 0.87 eV with its self-interaction avoided. So it may belong or pass to the host, and those charges may not be stable. Its structure at a charge of −2 isn't described here, and may differ by bonds that are broken or made. Only the nearest neighbours are listed, so longer bonds may be left out. HSE06 often makes so wide a gap too narrow, by a few tenths of an eV or, in the widest, by over 2 eV, so levels may lie further from one edge or both than is given, and one just inside the true gap may be missed. The edges' error also passes into the formation energies of charged states, and of those with a shallow or localised carrier.", "Another form of this crystal is 2 meV per atom lower, so this one may be unstable to a distortion that this supercell can't hold."]}, "run_times": {"this_property": ["Our DFT code, r²SCAN single point (16 atoms, 48 k-points): 11 s on 4 vCPUs (Intel Xeon).", "Our DFT code, HSE06 single point with band energies (16 atoms, 30 k-points, bands at 1 k-point): 35 s on 16 vCPUs (Intel Xeon).", "Our DFT code, r²SCAN single point with band energies (16 atoms, 135 k-points, bands at 4 k-points): 22 s on 4 vCPUs (Intel Xeon).", "Our DFT code, r²SCAN DFPT Γ-point phonons, permittivity and Born charges with their ground state (16 atoms, 48 k-points, further k-points of its own for the field's response): 35 s on 16 vCPUs (AMD EPYC).", "pydefect, finite-size charge corrections, 43 runs: 2 to 4 s each on 4 vCPUs, summing to 1.9 min.", "Our DFT code, r²SCAN relaxation of a supercell's atoms, to compare its spins, 2 runs (80 atoms, 1 k-point): 4.7 min (5 steps) and 14 min (spin-polarised, 6 steps) on 4 vCPUs (Intel Xeon).", "Our DFT code, r²SCAN single point, 7 runs (80 atoms, 1 k-point): from 12 s to 2.4 min (spin-polarised, charged cell) on 4 vCPUs (Intel Xeon), summing to 11 min.", "Its runs, timed or not, include those on the perfect crystal, and any on an element, but not those behind its hull of competing phases."]}}